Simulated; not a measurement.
{"series": "Au adatoms on θ-TaN(0001), with different endings", "what_changes": "the surface's ending", "about": "These values are gathered from the members' own records, and the series may have further members that aren't given here. A pair of members is compared in the methods that have both. The methods disagree on it if two put it in opposite orders, each by more than any stated margin, and it's otherwise too close to tell if one is within that margin. Signs are counted likewise. A percentage is null where the mean size is within the margin. Agreement between methods doesn't show that they're right.", "quantities": [{"quantity": "barrier for hopping, in the easiest direction, in eV", "methods_and_checks": ["Plane-wave PAW in the DFT code. Sites and paths were searched on a learned potential that was corrected to each member's first method, and were converged in every semilocal one, while any hybrid's values are single points. A barrier for hopping is the highest saddle on the lowest route that was found from the adatom's lowest site to a copy of it, less that site's energy. On flat faces, mostly of metals, r²SCAN+rVV10's barriers have a median error of 26% against 87 measurements, which misses our mark of 20%. Only 9 of them weren't on metals."], "members": [{"member": "bare θ-TaN(0001), ending in Ta", "note": "Its own record lists a doubt.", "rev-vdW-DF2": 0.289, "r²SCAN+rVV10": 0.317, "RPBE": 0.241}, {"member": "θ-TaN(0001), with a full layer of NH in the places of the next N", "note": "Its own record lists a doubt, and the adatom is only metastable on the surface. The search's lowest site opens no bond of the surface's caps. A separate start, with the atom inside one of the surface's bonds to H, ended with one N–H bond open, 0.44 eV lower in rev-vdW-DF2. So any barriers are those of a metastable adatom, and the barrier to that reaction wasn't calculated. Any adsorption energy in this series is that of the opened structure.", "rev-vdW-DF2": 0.015, "r²SCAN+rVV10": 0.015, "RPBE": 0.005}], "agreement": {"margin": 0.02, "all methods": {"on_each_member's_sign": {"agree": 1, "disagree": 0, "too_close_to_tell": 1}, "on_each_pair's_order": {"agree": 1, "disagree": 0}}, "r²SCAN+rVV10 against rev-vdW-DF2": {"on_each_member's_sign": {"agree": 1, "disagree": 0, "too_close_to_tell": 1}, "on_each_pair's_order": {"agree": 1, "disagree": 0}, "mean_difference": 0.014, "mean_absolute_difference_as_percent_of_the_mean_size": 9.2, "mean_absolute_difference_in_changes_between_members_as_percent_of_their_mean_size": 10.2}, "RPBE against rev-vdW-DF2": {"on_each_member's_sign": {"agree": 1, "disagree": 0, "too_close_to_tell": 1}, "on_each_pair's_order": {"agree": 1, "disagree": 0}, "mean_difference": -0.029, "mean_absolute_difference_as_percent_of_the_mean_size": 19.1, "mean_absolute_difference_in_changes_between_members_as_percent_of_their_mean_size": 13.9}}}, {"quantity": "adsorption energy, in eV", "methods_and_checks": ["Plane-wave PAW in the DFT code. Sites and paths were searched on a learned potential that was corrected to each member's first method, and were converged in every semilocal one, while any hybrid's values are single points. An adsorption energy is from the clean slab and the free atom, and is negative where the atom binds. Against 26 measured adsorption energies of metal atoms, nearly all on metals, r²SCAN+rVV10's median error is 26% (0.53 eV; always guessing the measured median gives 15%), and it binds too strongly in 21. That misses our mark of 10%."], "members": [{"member": "bare θ-TaN(0001), ending in Ta", "note": "Its own record lists a doubt.", "rev-vdW-DF2": -4.333, "r²SCAN+rVV10": -4.724, "RPBE": -3.62}, {"member": "θ-TaN(0001), with a full layer of NH in the places of the next N", "note": "Its own record lists a doubt, and the adatom is only metastable on the surface. The search's lowest site opens no bond of the surface's caps. A separate start, with the atom inside one of the surface's bonds to H, ended with one N–H bond open, 0.44 eV lower in rev-vdW-DF2. So any barriers are those of a metastable adatom, and the barrier to that reaction wasn't calculated. Any adsorption energy in this series is that of the opened structure.", "rev-vdW-DF2": -1.706, "r²SCAN+rVV10": -2.045, "RPBE": -1.054}], "agreement": {"margin": 0.02, "all methods": {"on_each_member's_sign": {"agree": 2, "disagree": 0}, "on_each_pair's_order": {"agree": 1, "disagree": 0}}, "r²SCAN+rVV10 against rev-vdW-DF2": {"on_each_member's_sign": {"agree": 2, "disagree": 0}, "on_each_pair's_order": {"agree": 1, "disagree": 0}, "mean_difference": -0.365, "mean_absolute_difference_as_percent_of_the_mean_size": 12.1, "mean_absolute_difference_in_changes_between_members_as_percent_of_their_mean_size": 2.0}, "RPBE against rev-vdW-DF2": {"on_each_member's_sign": {"agree": 2, "disagree": 0}, "on_each_pair's_order": {"agree": 1, "disagree": 0}, "mean_difference": 0.682, "mean_absolute_difference_as_percent_of_the_mean_size": 22.6, "mean_absolute_difference_in_changes_between_members_as_percent_of_their_mean_size": 2.3}}}]}